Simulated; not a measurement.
{"formula": "Pd2PtAl", "space_group": "I4/mcm", "property": "orbital make-up of the electronic states", "method": {"name": "r²SCAN, with Löwdin's projections of the states", "program": "our DFT code", "known_error": "In our tests on 61 crystals, our DFT code and VASP agreed within 0.05 eV on a centre and 1 point on a share nine times in ten, but another choice of orbitals often changes a share by 10 to 60% of itself, and typically moves a centre by 0.1 eV, or by 0.3 for an early metal's d and 0.7 for a metal's p."}, "notes": ["Our DFT code projects the states on free atoms' orbitals, made orthogonal by Löwdin's method, and our own script averages over energy, so counts and shares are approximate.", "A shell's centre is the mean energy of the middle 80% of its filled states, over all its element's atoms, and its marks are the means around their 10% and 90% points. Its count includes its share of the bonds, so a formally empty shell has one too.", "Energies are from the Fermi level, and states are counted down to −12 eV, or −17 for Al 3p. A shell may have gaps between its marks, so its centre is a mean and needn't be a level. Weight in a distant band can pull a mark far out, and the centre too.", "Densities of states are of both spins, and are converged to about 5%, except beside narrow peaks and in dips. Those at the Fermi level are averaged over about 0.1 eV, so beside a steep edge they take in its tail.", "The rest of the states lies in shells that aren't named, such as most elements' outer s, or in no orbital, as between the atoms. Most metals' empty p shells aren't projected on, so their neighbours' counts and shares take in part of that weight.", "These states are calculated without spin–orbit coupling, which would split Pt 5d."], "structure": {"cell": {"a": 5.389, "c": 8.025}, "sites": [["Pd", "8h", 0.2005, 0.7005, 0], ["Pt", "4a", 0, 0, 0.25], ["Al", "4b", 0, 0.5, 0.25]], "relaxed_in": "r²SCAN", "starting_structure": "a calculated one, made by putting other elements into a structure from the Materials Project or the Crystallography Open Database and relaxing it with the learned potential PET-OMat"}, "values": {"filled_shells": {"Pd 4d": {"electrons_per_atom": 9.3, "centre_eV": -2.98, "lower_mark_eV": -5.2, "upper_mark_eV": -0.9}, "Pt 5d": {"electrons_per_atom": 9.1, "centre_eV": -3.11, "lower_mark_eV": -5.2, "upper_mark_eV": -0.9}, "Al 3p": {"electrons_per_atom": 2.0, "centre_eV": -4.18, "lower_mark_eV": -6.7, "upper_mark_eV": -1.3}}, "states_at_the_fermi_level_per_eV_per_atom": 0.56, "mean_states_per_eV_per_atom_in_ranges_from_the_fermi_level": {"−1.5 to 0 eV": 1.04, "−0.3 to 0 eV": 0.6, "0 to 0.3 eV": 0.46, "0 to 1.5 eV": 0.26}, "shares_at_the_fermi_level_percent": {"Pd 4d": 48, "Pt 5d": 28, "Al 3p": 8, "the rest": 16}, "states_at_the_fermi_level_per_eV_per_atom_of_its_element": {"Pd 4d": 0.54, "Pt 5d": 0.62, "Al 3p": 0.18}}, "ground_state": {"method": "r²SCAN", "program": "our DFT code", "energy_above_hull_meV_per_atom": 10, "magnetic_order": "none"}, "notes_on_the_results": {"notes": ["Within 1.5 eV of the Fermi level the density of states, per eV and atom and averaged over about 0.1 eV, is highest (1.58) at −1.20 eV. Within 1.5 eV of the Fermi level it is lowest (0.13) at +0.80 eV."]}, "run_times": {"this_property": ["Our DFT code, r²SCAN single point with density of states (8 atoms, 9×9×9 k-mesh, 16×16×16 k-mesh for the density of states): 14 s on 16 vCPUs (AMD EPYC)."]}}